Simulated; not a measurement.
{"formula": "VW2Mo3", "space_group": "Cmmm", "property": "plasma frequency and Fermi velocity", "method": {"name": "r²SCAN", "program": "The DFT code and BoltzTraP2 26.3.1", "known_error": "In our tests on 28 metals, its plasma frequencies missed the measured ones by 13% in the median and were mostly too high, most of all in the magnets Fe and FeSn, at 1.7 and 2.6 times the measured."}, "notes": ["BoltzTraP2 interpolated the bands from 6864 irreducible k-points. The sums over the Fermi surface are at 300 K, without spin–orbit coupling. The plasma frequency is Drude's, unscreened. All electrons are taken to have one mean free path λ, which isn't calculated. Correlations that make electrons heavier are left out."], "structure": {"cell": {"a": 4.429, "b": 9.386, "c": 4.421}, "sites": [["V", "2a", 0, 0, 0], ["W", "4i", 0, 0.3337, 0], ["Mo", "2c", 0.5, 0, 0.5], ["Mo", "4j", 0, 0.1653, 0.5]], "relaxed_in": "r²SCAN", "starting_structure": "a calculated one from the Alexandria database"}, "values": {"plasma_frequency_eV": 6.89, "rms_fermi_velocity_1e5_m_per_s": 7.92, "resistivity_times_mean_free_path_1e-16_ohm_m2": 8.78, "lowest_plasma_frequency_eV": 6.74, "highest_plasma_frequency_eV": 7.17, "resistivity_times_mean_free_path_along_best_axis_1e-16_ohm_m2": 8.36, "resistivity_times_mean_free_path_along_worst_axis_1e-16_ohm_m2": 9.36}, "ground_state": {"method": "r²SCAN", "program": "dft", "energy_above_hull_meV_per_atom": 8, "magnetic_order": "none"}, "notes_on_the_results": {"notes": ["The plasma frequency is 7.17 eV along a, 6.76 along b and 6.74 along c, with a root mean square of 6.89. On their own k-mesh, these sums have 0.44 states per eV and atom at the Fermi level.", "The resistivity times λ is 8.36 × 10⁻¹⁶ Ω m² along a, 8.68 along b and 9.36 along c, with a harmonic mean of 8.78."]}, "run_times": {"this_property": ["r²SCAN single point with band energies, 5 runs (6 atoms, 504 k-points): from 15 s (bands at 150 k-points) to 24 s (bands at 320 k-points) on 4 vCPUs (AMD EPYC), summing to 1.7 min.", "r²SCAN single point with band energies, 8 runs (6 atoms, 504 k-points): from 5 s (bands at 348 k-points) to 16 s (bands at 1,716 k-points) on 16 vCPUs (AMD EPYC), summing to 1.8 min.", "BoltzTraP2, band interpolation and Boltzmann transport, 4 runs (6 atoms, 6 bands): from 10 s (150 irreducible k-points) to 43 s (2,376 irreducible k-points) on 4 vCPUs (AMD EPYC), summing to 78 s.", "BoltzTraP2, band interpolation and Boltzmann transport (6 atoms, 6 bands, 6,864 irreducible k-points): 3.4 min on 32 vCPUs (AMD EPYC).", "Together these used 2.5 vCPU-hours."]}}